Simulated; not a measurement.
{"material": "amorphous SiO₂/largely crystalline HfO₂ with an oxide layer of 75% Zr and 25% Y", "family": "dipole layers between amorphous silica and largely crystalline hafnia", "design": {"dopant": "Y", "codopant": "Zr", "share": 75}, "added_cations_1e14_per_cm2": {"Y": 1.81, "Zr": 5.44}, "method": "Learned potentials made this structure. NEP89 quenched the two films, and PET-MAD relaxed them, and then, with every mass set to 25 u, melted the middle of the stack at 5000 K, held it at 3200 K for 4.5 ps, cooled it to 1400 K in 9 ps and then to 100 K, and relaxed it. r²SCAN at 500 eV (PAW, Γ point, dipole correction) then relaxed it for up to 12 steps, towards 0.12 eV/Å. Atoms tagged 0 stayed where the potentials put them, and those tagged 2 moved as one body. The undoped stacks' and crystalline oxides' values were calculated beforehand in the DFT code, with the same PAW files. A threshold shift is the vacuum step of a blank, which is the same stack with a layer of HfO₂, less this stack's.", "check_against_measurements": "This method missed its check: for six elements, differences between mean shifts were 0.32 V off, where 0.25 was allowed and predicting no change gives 0.44. That supports a large change's direction, and not its size. The other quantities are unchecked. Measured with Y alone, in other stacks: −0.14 V for 0.1 nm of its oxide, and −0.22 V for 0.7 nm (Zheng et al., IEEE Transactions on Electron Devices, 2022). No measured shift was compared for Zr.", "limits": "There is no silicon channel, gate metal or fixed charge, and the layer was put at the interface by hand. The potentials have no explicit long-range electrostatics. PET-MAD's energies favour large dipoles more than r²SCAN's do, so it probably exaggerates differences between layers. The slab's free faces can set its gap. The melt's height is fixed by an assumed volume for each oxide, which the added thickness mostly repeats.", "note": "This is one small glass. Its step scatters from glass to glass by 0.6 to 1.2 V, depending on the layer, so only the mean of many is a prediction. A state's shares are as the DFT code divides it among the atoms, and another division would give other shares.", "zero_of_the_shifts": "The blank only adds HfO₂ to HfO₂, which should shift nothing, yet its vacuum step lies 0.26 ± 0.05 V from that of the stack with no layer, for an unknown cause. So the zero of these shifts is unsure by about that much, and those from the blank were mostly more negative than the measured ones. This layer's mean shift is negative from the blank and positive from the stack with no layer, so the calculation doesn't show which way it moves a threshold.", "threshold_shift_of_all_cells_V": {"mean": -0.12, "standard_error": 0.061, "cells": 127, "mean_from_the_stack_with_no_layer": 0.141}, "r2SCAN": {"vacuum_step_hafnia_less_silica_eV": -1.769, "slab_gap_eV": 4.357, "highest_filled_state_shares": {"Si": 0.0, "O": 0.95, "Hf": 0.04, "Zr": 0.01, "Y": 0.0}, "lowest_empty_state_shares": {"Si": 0.0, "O": 0.38, "Hf": 0.62, "Zr": 0.0, "Y": 0.0}, "threshold_shift_V": 1.148, "largest_force_left_eV_per_angstrom": 0.093, "dopants": {"Y": {"effective_coordination_number": 4.82, "oxygen_bond_angstrom": 2.215, "share_of_its_oxygens_on_Si": 0.45, "share_of_its_oxygens_on_Hf": 0.64}, "Zr": {"effective_coordination_number": 4.72, "oxygen_bond_angstrom": 2.037, "share_of_its_oxygens_on_Si": 0.36, "share_of_its_oxygens_on_Hf": 0.56}}, "Si_O_Si_bridges": 41, "oxygens_on_one_Si": 14, "O_O_bonds": 0}, "structure_from_the_learned_potentials": {"cell_angstrom": [10.5, 10.5, 30.0], "elements": "Si O O Si Si O O O O Si O O O Si O Si O Si O O O O Si O Si Si Si Si O O Si O O O Si Si Si Si O O O O Si O O O Si O O O O O O O O Si O O O O O O O O O Si O Si O Si O Si O O O Hf O O Hf O Hf Hf Hf O O Hf Hf O Hf O O O Hf O Hf O O O O O Hf Hf O O Hf O Hf O O O O O O Hf Hf O O Hf O O O O O Hf O Hf O O O Hf O Hf O O O Hf Hf O O Hf O O O O O O O O Zr O O O O Zr Zr O O O O O O Zr Zr Y Zr Y O", "tags": "01111010111010101101110001110011001101001000010100111111110111100010000121221121212121122221121111212221221111211112212212112222221221121211212111111111111111111111111", "positions_angstrom": [[6.169, 8.598, 8.835], [10.388, 10.264, 11.948], [9.945, 3.073, 10.224], [8.843, 0.228, 11.734], [8.512, 5.976, 11.975], [3.147, 6.063, 7.076], [4.242, 3.94, 11.797], [7.966, 6.501, 6.332], [10.478, 8.578, 9.695], [4.141, 8.517, 11.18], [7.288, 4.945, 11.974], [3.481, 0.656, 8.495], [2.237, 2.102, 16.638], [1.668, 5.991, 7.766], [5.352, 8.186, 10.179], [1.436, 3.488, 6.467], [9.743, 8.756, 13.79], [0.516, 9.052, 12.828], [7.749, 8.847, 9.026], [10.308, 1.511, 14.889], [5.225, 1.212, 10.477], [4.276, 3.58, 15.288], [9.06, 3.06, 6.812], [9.16, 4.525, 7.457], [2.323, 1.757, 8.683], [10.458, 3.88, 11.535], [4.739, 7.26, 13.78], [2.95, 3.188, 11.254], [2.502, 4.258, 5.454], [5.231, 5.897, 5.676], [8.944, 7.939, 9.672], [9.904, 5.37, 11.375], [0.892, 1.212, 9.205], [1.892, 6.64, 9.246], [1.357, 7.878, 10.259], [9.264, 2.284, 13.964], [6.396, 6.218, 6.82], [9.283, 7.442, 14.595], [6.425, 4.864, 7.757], [9.197, 1.808, 7.846], [4.452, 9.867, 12.093], [5.918, 7.503, 7.675], [6.14, 3.351, 7.18], [2.119, 2.193, 7.131], [5.834, 2.175, 8.249], [2.912, 2.927, 9.64], [3.899, 4.96, 6.103], [2.754, 8.74, 10.372], [10.445, 3.09, 5.872], [4.702, 3.563, 6.431], [0.422, 8.778, 18.888], [3.021, 1.655, 11.911], [1.562, 3.891, 11.653], [9.906, 3.363, 12.971], [4.082, 7.345, 12.304], [4.478, 0.987, 11.875], [5.296, 5.798, 14.156], [8.859, 0.772, 10.208], [7.493, 2.953, 6.297], [8.735, 6.361, 13.544], [8.393, 7.342, 11.075], [0.957, 7.782, 11.865], [8.444, 1.306, 12.922], [9.209, 6.753, 8.664], [0.376, 6.528, 6.845], [5.028, 0.92, 8.914], [7.589, 9.753, 12.048], [9.854, 1.72, 9.328], [5.696, 10.062, 8.414], [9.309, 6.097, 7.215], [1.32, 4.409, 7.826], [7.528, 1.809, 16.164], [7.4, 10.158, 22.729], [5.802, 8.575, 17.392], [2.146, 2.422, 24.494], [5.65, 3.793, 23.019], [9.31, 3.556, 20.926], [2.079, 6.272, 20.684], [3.902, 6.377, 24.122], [2.09, 8.79, 20.898], [2.149, 3.792, 23.021], [5.468, 9.791, 18.915], [9.149, 9.044, 23.022], [7.116, 0.424, 18.952], [5.652, 5.232, 24.545], [7.291, 1.888, 20.419], [0.384, 7.487, 20.415], [7.398, 7.632, 22.537], [0.402, 6.379, 24.122], [0.397, 7.631, 22.537], [9.149, 7.673, 24.495], [9.182, 8.811, 20.926], [0.295, 2.2, 16.733], [5.651, 10.482, 24.544], [2.288, 4.86, 19.234], [6.998, 5.968, 19.352], [9.197, 6.255, 20.686], [9.166, 1.062, 20.432], [2.146, 7.672, 24.497], [2.025, 9.649, 16.87], [2.149, 9.043, 23.023], [7.401, 6.378, 24.121], [3.894, 7.631, 22.538], [7.496, 3.397, 19.046], [0.4, 1.129, 24.119], [0.399, 10.156, 22.731], [0.374, 2.161, 20.317], [5.695, 8.479, 20.657], [3.654, 8.664, 18.938], [8.116, 7.765, 15.663], [0.396, 2.38, 22.535], [0.09, 3.984, 15.939], [8.8, 1.557, 17.152], [9.068, 4.791, 19.307], [7.635, 7.55, 20.483], [9.149, 10.482, 24.545], [3.893, 2.38, 22.536], [5.711, 4.427, 18.922], [0.401, 4.908, 22.732], [2.15, 10.481, 24.546], [5.463, 0.875, 20.698], [5.647, 2.423, 24.49], [2.171, 3.519, 20.777], [3.729, 7.466, 20.488], [2.152, 5.23, 24.546], [3.9, 1.129, 24.12], [9.147, 2.423, 24.491], [3.9, 4.907, 22.731], [5.647, 7.673, 24.493], [9.15, 3.794, 23.019], [5.524, 1.499, 13.021], [7.4, 1.13, 24.118], [3.899, 10.156, 22.732], [8.032, 8.271, 18.653], [4.05, 0.708, 18.456], [5.649, 9.044, 23.021], [3.892, 2.05, 20.35], [7.395, 2.383, 22.534], [5.577, 3.493, 20.796], [7.163, 7.116, 17.25], [9.151, 5.232, 24.545], [5.677, 5.549, 17.092], [7.4, 4.909, 22.729], [0.518, 0.947, 18.51], [5.705, 8.5, 14.071], [8.808, 5.669, 17.435], [7.98, 2.841, 14.893], [2.164, 0.986, 20.428], [2.958, 9.349, 15.272], [6.188, 2.37, 16.872], [3.573, 7.329, 14.992], [2.417, 5.397, 17.15], [0.285, 3.516, 18.71], [6.521, 10.28, 13.675], [4.079, 5.387, 15.928], [0.475, 5.973, 18.888], [4.281, 0.322, 15.324], [1.793, 9.495, 13.703], [7.23, 0.399, 15.388], [0.141, 6.984, 15.359], [4.197, 5.763, 19.504], [0.289, 5.67, 16.778], [2.044, 9.992, 18.908], [9.152, 10.221, 18.657], [4.151, 1.887, 16.574], [5.857, 3.894, 13.141], [3.929, 3.344, 18.64]]}, "structure_after_r2SCAN": {"cell_angstrom": [10.5, 10.5, 30.0], "elements": "Si O O Si Si O O O O Si O O O Si O Si O Si O O O O Si O Si Si Si Si O O Si O O O Si Si Si Si O O O O Si O O O Si O O O O O O O O Si O O O O O O O O O Si O Si O Si O Si O O O Hf O O Hf O Hf Hf Hf O O Hf Hf O Hf O O O Hf O Hf O O O O O Hf Hf O O Hf O Hf O O O O O O Hf Hf O O Hf O O O O O Hf O Hf O O O Hf O Hf O O O Hf Hf O O Hf O O O O O O O O Zr O O O O Zr Zr O O O O O O Zr Zr Y Zr Y O", "tags": "01111010111010101101110001110011001101001000010100111111110111100010000121221121212121122221121111212221221111211112212212112222221221121211212111111111111111111111111", "positions_angstrom": [[6.169, 8.598, 8.835], [10.376, 10.276, 11.986], [9.988, 3.032, 10.284], [8.852, 0.302, 11.743], [8.646, 5.968, 11.84], [3.147, 6.063, 7.076], [4.386, 3.844, 11.705], [7.966, 6.501, 6.332], [10.515, 8.616, 9.624], [4.15, 8.459, 11.161], [7.451, 4.911, 11.735], [3.481, 0.656, 8.495], [2.506, 1.574, 16.376], [1.668, 5.991, 7.766], [5.386, 8.171, 10.184], [1.436, 3.488, 6.467], [9.878, 8.657, 13.822], [0.559, 9.052, 12.796], [7.749, 8.847, 9.026], [10.454, 1.367, 14.682], [5.248, 1.135, 10.485], [4.524, 3.242, 15.208], [9.06, 3.06, 6.812], [9.16, 4.525, 7.457], [2.323, 1.757, 8.683], [10.578, 3.908, 11.522], [4.833, 6.983, 13.617], [3.042, 3.144, 11.229], [2.502, 4.258, 5.454], [5.231, 5.897, 5.676], [8.983, 7.979, 9.634], [10.055, 5.397, 11.25], [0.892, 1.212, 9.205], [1.892, 6.64, 9.246], [1.372, 7.897, 10.218], [9.438, 2.315, 13.887], [6.396, 6.218, 6.82], [9.493, 7.254, 14.498], [6.425, 4.864, 7.757], [9.197, 1.808, 7.846], [4.46, 9.778, 12.131], [5.918, 7.503, 7.675], [6.14, 3.351, 7.18], [2.119, 2.193, 7.131], [5.834, 2.175, 8.249], [2.956, 2.915, 9.617], [3.899, 4.96, 6.103], [2.783, 8.744, 10.346], [10.445, 3.09, 5.872], [4.702, 3.563, 6.431], [0.731, 8.33, 18.707], [3.067, 1.613, 11.899], [1.685, 3.895, 11.635], [10.08, 3.508, 13.02], [4.085, 7.211, 12.2], [4.508, 0.905, 11.886], [5.432, 5.521, 13.929], [8.871, 0.731, 10.176], [7.493, 2.953, 6.297], [8.842, 6.26, 13.425], [8.495, 7.399, 11.064], [0.964, 7.794, 11.807], [8.553, 1.574, 12.724], [9.209, 6.753, 8.664], [0.376, 6.528, 6.845], [5.028, 0.92, 8.914], [7.63, 9.842, 12.187], [9.854, 1.72, 9.328], [5.696, 10.062, 8.414], [9.309, 6.097, 7.215], [1.32, 4.409, 7.826], [7.774, 1.708, 16.146], [7.745, 9.668, 22.536], [6.11, 8.155, 17.239], [2.491, 1.932, 24.301], [5.995, 3.304, 22.826], [9.722, 3.118, 20.747], [2.421, 5.813, 20.497], [4.247, 5.887, 23.929], [2.419, 8.319, 20.708], [2.495, 3.302, 22.828], [5.781, 9.356, 18.759], [9.494, 8.554, 22.829], [7.421, 0.014, 18.724], [5.998, 4.742, 24.352], [7.593, 1.414, 20.237], [0.713, 7.03, 20.23], [7.743, 7.142, 22.344], [0.747, 5.889, 23.929], [0.742, 7.141, 22.344], [9.495, 7.184, 24.302], [9.51, 8.336, 20.746], [0.567, 1.867, 16.554], [5.997, 9.992, 24.351], [2.627, 4.416, 19.047], [7.308, 5.496, 19.139], [9.526, 5.79, 20.504], [9.482, 0.613, 20.236], [2.492, 7.182, 24.304], [2.328, 9.188, 16.715], [2.494, 8.553, 22.83], [7.747, 5.889, 23.928], [4.24, 7.141, 22.345], [7.881, 2.965, 18.949], [0.745, 0.64, 23.926], [0.745, 9.667, 22.538], [0.707, 1.699, 20.126], [6.026, 8.008, 20.487], [3.981, 8.228, 18.774], [8.38, 7.509, 15.627], [0.741, 1.89, 22.342], [0.508, 3.683, 15.818], [9.078, 1.307, 17.034], [9.43, 4.338, 19.125], [7.958, 7.06, 20.296], [9.495, 9.992, 24.352], [4.238, 1.89, 22.343], [6.073, 3.904, 18.607], [0.747, 4.418, 22.539], [2.496, 9.991, 24.353], [5.777, 0.38, 20.525], [5.992, 1.934, 24.297], [2.517, 3.053, 20.591], [4.079, 6.982, 20.286], [2.498, 4.741, 24.354], [4.245, 0.64, 23.927], [9.492, 1.934, 24.298], [4.245, 4.417, 22.538], [5.993, 7.183, 24.3], [9.495, 3.304, 22.826], [5.578, 1.39, 13.009], [7.746, 0.64, 23.925], [4.244, 9.666, 22.539], [8.347, 7.842, 18.511], [4.373, 0.287, 18.28], [5.994, 8.554, 22.828], [4.217, 1.592, 20.156], [7.74, 1.893, 22.342], [5.891, 2.986, 20.543], [7.448, 6.688, 17.123], [9.496, 4.742, 24.352], [5.954, 5.178, 16.88], [7.746, 4.419, 22.536], [0.832, 0.506, 18.302], [5.802, 8.21, 13.949], [9.145, 5.263, 17.257], [8.219, 2.79, 14.939], [2.486, 0.52, 20.25], [3.151, 9.057, 15.055], [6.458, 2.304, 16.942], [3.691, 7.014, 14.839], [2.724, 5.061, 17.0], [0.637, 3.061, 18.528], [6.422, 10.108, 13.768], [4.328, 5.075, 15.753], [0.799, 5.537, 18.715], [4.581, -0.028, 15.163], [1.893, 9.453, 13.61], [7.305, 0.368, 15.345], [0.37, 6.708, 15.16], [4.544, 5.28, 19.303], [0.601, 5.402, 16.595], [2.355, 9.535, 18.748], [9.458, 9.788, 18.463], [4.407, 1.568, 16.446], [6.132, 3.702, 12.85], [4.19, 2.891, 18.417]]}, "run_times": ["melt and quench of 2 cells with the learned potential PET-MAD, 64 runs (167 atoms): 2,131 to 6,857 s each on 4 vCPUs (AMD EPYC, Intel Xeon).", "r²SCAN relaxation, 127 runs (167 atoms): 118 to 1,053 s each on 16 vCPUs (AMD EPYC, Intel Xeon).", "HSE06 single point, 4 runs (167 atoms): 379 to 1,100 s each on 16 vCPUs (AMD EPYC)."]}